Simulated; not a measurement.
{"formula": "Ca2Rh4Sn3Sb", "space_group": "P-4m2", "property": "orbital make-up of the electronic states", "method": {"name": "r²SCAN, with Löwdin's projections of the states", "program": "our DFT code", "known_error": "In our tests on 61 crystals, our DFT code and VASP agreed within 0.05 eV on a centre and 1 point on a share nine times in ten, but another choice of orbitals often changes a share by 10 to 60% of itself, and typically moves a centre by 0.1 eV, or by 0.3 for an early metal's d and 0.7 for a metal's p."}, "notes": ["Our DFT code projects the states on free atoms' orbitals, made orthogonal by Löwdin's method, and our own script averages over energy, so counts and shares are approximate.", "A shell's centre is the mean energy of the middle 80% of its filled states, over all its element's atoms, and its marks are the means around their 10% and 90% points. Its count includes its share of the bonds, so a formally empty shell has one too.", "Energies are from the Fermi level, and states are counted down to −12 eV, or −17 for Sn 5s, Sn 5p, Sb 5s and Sb 5p. A shell may have gaps between its marks, so its centre is a mean and needn't be a level. Weight in a distant band can pull a mark far out, and the centre too.", "Densities of states are of both spins, and are converged to about 5%, except beside narrow peaks and in dips. Those at the Fermi level are averaged over about 0.1 eV, so beside a steep edge they take in its tail.", "The rest of the states lies in shells that aren't named, such as most elements' outer s, or in no orbital, as between the atoms. Most metals' empty p shells aren't projected on, so their neighbours' counts and shares take in part of that weight.", "The empty d shell of Ca is projected on for the shares, and not for the counts.", "The d shell of Ca is wide enough to take in part of the neighbours' states, so its weight at the Fermi level can be too high.", "These states are calculated without spin–orbit coupling, which would split Sb 5p and Sn 5p."], "structure": {"cell": {"a": 4.479, "c": 10.642}, "sites": [["Ca", "2g", 0, 0.5, 0.2426], ["Rh", "1a", 0, 0, 0], ["Rh", "1b", 0.5, 0.5, 0], ["Rh", "2g", 0, 0.5, 0.6286], ["Sn", "1c", 0.5, 0.5, 0.5], ["Sn", "2g", 0, 0.5, 0.8725], ["Sb", "1d", 0, 0, 0.5]], "relaxed_in": "r²SCAN", "starting_structure": "a calculated one from the Alexandria database"}, "values": {"filled_shells": {"Rh 4d": {"electrons_per_atom": 8.6, "centre_eV": -2.5, "lower_mark_eV": -4.2, "upper_mark_eV": -1.2}, "Sn 5s": {"electrons_per_atom": 1.4, "centre_eV": -7.93, "lower_mark_eV": -9.1, "upper_mark_eV": -3.6}, "Sn 5p": {"electrons_per_atom": 2.8, "centre_eV": -3.18, "lower_mark_eV": -5.3, "upper_mark_eV": -0.7}, "Sb 5s": {"electrons_per_atom": 1.6, "centre_eV": -10.23, "lower_mark_eV": -11.5, "upper_mark_eV": -4.8}, "Sb 5p": {"electrons_per_atom": 3.5, "centre_eV": -3.87, "lower_mark_eV": -6.8, "upper_mark_eV": -0.7}}, "states_at_the_fermi_level_per_eV_per_atom": 0.46, "mean_states_per_eV_per_atom_in_ranges_from_the_fermi_level": {"−1.5 to 0 eV": 0.55, "−0.3 to 0 eV": 0.45, "0 to 0.3 eV": 0.47, "0 to 1.5 eV": 0.5}, "shares_at_the_fermi_level_percent": {"Rh 4d": 38, "Sn 5p": 26, "Ca 3d": 15, "Sb 5p": 10, "Sn 5s": 3, "Sb 5s": 1, "the rest": 8}, "states_at_the_fermi_level_per_eV_per_atom_of_its_element": {"Ca 3d": 0.34, "Rh 4d": 0.44, "Sn 5s": 0.052, "Sn 5p": 0.39, "Sb 5s": 0.031, "Sb 5p": 0.46}}, "ground_state": {"method": "r²SCAN", "program": "our DFT code", "energy_above_hull_meV_per_atom": 33, "magnetic_order": "none"}, "notes_on_the_results": {"notes": ["Within 1.5 eV of the Fermi level the density of states, per eV and atom and averaged over about 0.1 eV, is highest (1.04) at the lower end of that range. Within 1.5 eV of the Fermi level it is lowest (0.40) at the upper end of that range."]}, "run_times": {"this_property": ["Our DFT code, r²SCAN single point with density of states, 2 runs (10 atoms, 256 k-points, 1,575-point k-mesh for the density of states): 36 s each on 16 vCPUs (AMD EPYC).", "Of these, the runs added for the analysis of the shells (methods run: r²SCAN) used 9.6 vCPU-minutes.", "Of these, the runs added for the analysis of the Fermi level (methods run: r²SCAN) used 9.6 vCPU-minutes.", "A calculation may also rest on runs that weren't added for it."]}}